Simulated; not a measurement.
{"formula": "Cu2MgTiSe4", "space_group": "I-42m", "property": "electronic permittivity and Born charges", "method": {"name": "HSE06 perturbation theory, with the ions held, on the structure from r²SCAN", "program": "dft", "known_error": "In our tests of HSE06 on 19 crystals without moments, the electronic permittivity was typically 2% from the measured one, and at worst 35% too low."}, "notes": ["The indices and the reflectance, at normal incidence, hold well below the gap and above the vibrations, and the polarisability is by Clausius and Mossotti's relation. A single permittivity is a mean over directions, and the single index and the reflectance follow from the mean electronic permittivity. The principal indices are listed lowest first, and the birefringence is their spread.", "Tensors have x along a and y in the plane of a and b, and a Born tensor is that of the atom at its site's listed position, with a row for each direction of the field.", "The structure's stability wasn't tested in HSE06.", "The remaining notes are on the crystal's structure and ground state.", "r²SCAN puts Cu's and Ag's filled d levels too high, so such a compound's gap is typically 0.6 to 1.1 eV too narrow, and can close."], "caution": "Some of these results are doubtful; see the notes after them.", "structure": {"cell": {"a": 5.737, "c": 11.089}, "sites": [["Cu", "4d", 0, 0.5, 0.25], ["Mg", "2a", 0, 0, 0], ["Ti", "2b", 0, 0, 0.5], ["Se", "8i", 0.2377, 0.2377, 0.3691]], "relaxed_in": "r²SCAN", "starting_structure": "a calculated one from the Alexandria database"}, "values": {"electronic_permittivity": 7.74, "refractive_index": 2.78, "principal_refractive_indices": [2.702, 2.702, 2.933], "birefringence": 0.231, "reflectance_below_the_gap": 0.222, "electronic_polarisability_Å3_per_formula_unit": 30.1, "electronic_permittivity_tensor": [[7.3, 0, 0], [0, 7.3, 0], [0, 0, 8.6]], "born_charges_e": [{"site": "Cu", "mean": 0.93, "tensor": [[0.86, 0.04, 0], [-0.04, 0.86, 0], [0, 0, 1.06]]}, {"site": "Mg", "mean": 2.21, "tensor": [[2.65, 0, 0], [0, 2.65, 0], [0, 0, 1.32]]}, {"site": "Ti", "mean": 3.36, "tensor": [[2.98, 0, 0], [0, 2.98, 0], [0, 0, 4.12]]}, {"site": "Se", "mean": -1.86, "tensor": [[-1.84, -0.86, 0.54], [-0.86, -1.84, 0.54], [0.81, 0.81, -1.89]]}]}, "ground_state": {"method": "r²SCAN", "program": "dft", "energy_above_hull_meV_per_atom": 73, "magnetic_order": "none"}, "notes_on_the_results": {"notes": ["Where the gap without exact exchange is narrow or closed, as it is here, HSE06's electronic permittivity can be far off."]}, "run_times": {"this_property": ["HSE06 single point (8 atoms, 75 k-points): 36 s on 16 vCPUs (Intel Xeon).", "HSE06 DFPT permittivity and Born charges with their ground state (8 atoms, 75 k-points, further k-points of its own for the field's response): 85 s on 32 vCPUs (Intel Xeon).", "Together these used 55 vCPU-minutes."]}}